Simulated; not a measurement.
{"formula": "YPtCuGa2", "space_group": "P4/nmm", "property": "Bader charges", "method": {"name": "r²SCAN, with Bader's analysis of the density", "program": "our DFT code", "known_error": "In our tests on over 100 crystals, our DFT code's and VASP's mean charges of an element differed by 0.01 e in the median, and by about 0.3 e at most, in perchlorates, where our DFT code's match a calculation with all the electrons."}, "notes": ["Sites are numbered by element in the order of the structure's list, and are given only where an element's atoms differ by 0.05 e or more.", "A Bader charge is not an oxidation state: in a salt it's usually smaller, and in an alloy it also counts how the atoms share the space.", "Our own script averages the atoms' charges, and gives any maximum of the density on a bond between two like atoms of a non-metal or metalloid to those atoms.", "Electrons between the atoms, as in an electride, count as an atom's unless the density has a maximum there.", "The values leave out spin–orbit coupling."], "structure": {"origin_choice": 2, "cell": {"a": 4.125, "c": 10.432}, "sites": [["Y", "2c", 0.25, 0.25, 0.2435], ["Pt", "2c", 0.25, 0.25, 0.6411], ["Cu", "2a", 0.75, 0.25, 0], ["Ga", "2b", 0.75, 0.25, 0.5], ["Ga", "2c", 0.25, 0.25, 0.8775]], "relaxed_in": "r²SCAN", "starting_structure": "a calculated one from the Open Quantum Materials Database"}, "values": {"mean_charges_e": {"Y": 1.82, "Pt": -1.69, "Cu": -0.45, "Ga": 0.17}, "charges_of_unlike_sites_e": {"Ga1": 0.49, "Ga2": -0.16}, "mean_basin_volumes_Å3": {"Y": 15.7, "Pt": 25.9, "Cu": 16.3, "Ga": 15.5}}, "ground_state": {"method": "r²SCAN", "program": "our DFT code", "energy_above_hull_meV_per_atom": 38, "magnetic_order": "none"}, "run_times": {"this_property": ["Our DFT code, r²SCAN single point with Bader charges (10 atoms, 486 k-points): 24 s on 4 vCPUs (AMD EPYC)."]}}